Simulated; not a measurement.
{"formula": "Nb2NiSe4S2", "space_group": "C2/m", "property": "Bader charges", "method": {"name": "r²SCAN+rVV10, with Bader's analysis of the density", "program": "our DFT code", "known_error": "In our tests on over 100 crystals, our DFT code's and VASP's mean charges of an element differed by 0.01 e in the median, and by about 0.3 e at most, in perchlorates, where our DFT code's match a calculation with all the electrons."}, "notes": ["Sites are numbered by element in the order of the structure's list, and are given only where an element's atoms differ by 0.05 e or more.", "A Bader charge is not an oxidation state: in a salt it's usually smaller, and in an alloy it also counts how the atoms share the space.", "Our own script averages the atoms' charges, and gives any maximum of the density on a bond between two like atoms of a non-metal or metalloid to those atoms.", "Electrons between the atoms, as in an electride, count as an atom's unless the density has a maximum there."], "values": {"mean_charges_e": {"Ni": 0.41, "Nb": 1.74, "Se": -0.6, "S": -0.75}, "charges_of_unlike_sites_e": {"Se1": -0.54, "Se2": -0.65}, "mean_basin_volumes_Å3": {"Ni": 12.6, "Nb": 12.6, "Se": 25.6, "S": 22.8}}, "structure": {"cell": {"a": 12.35, "b": 3.347, "c": 10.033, "beta": 116.37}, "sites": [["Ni", "2a", 0, 0, 0], ["Nb", "4i", 0.3268, 0, 0.7198], ["Se", "4i", 0.0036, 0, 0.7703], ["Se", "4i", 0.3411, 0, 0.4555], ["S", "4i", 0.1968, 0, 0.1141]], "relaxed_in": "r²SCAN+rVV10", "starting_structure": "a calculated one from the Open Quantum Materials Database"}, "ground_state": {"method": "r²SCAN+rVV10", "program": "our DFT code", "energy_above_hull_meV_per_atom": 22, "magnetic_order": "none"}, "run_times": {"this_property": ["Our DFT code, r²SCAN+rVV10 single point with Bader charges (9 atoms, 480 k-points): 16 s on 16 vCPUs (AMD EPYC)."]}}